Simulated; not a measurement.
{"formula": "Na2TlSbF6", "space_group": "R3", "property": "effective masses", "method": {"name": "r²SCAN without spin–orbit coupling or phonons, as the bare bands' conductivity masses, averaged over each edge's carriers at 300 K", "program": "The DFT code and BoltzTraP2 26.3.1", "known_error": "We have no test on bands as narrow as its holes', whose masses depend strongly on the functional, and whose real carriers often hop as small polarons, while in our tests the electrons' masses of 12 semiconductors were 8% off HSE06's."}, "notes": ["A carrier's mass is the harmonic mean over directions.", "The distance to the next band is the least at one k-point, among the states within 0.1 eV of the edge.", "Spin–orbit coupling on its heavy atoms can change the masses markedly.", "Coordinates of k are in the reciprocal axes of the conventional cell.", "The remaining notes are on the crystal's structure and ground state.", "Without spin–orbit coupling, the gap in r²SCAN of a halide of Tl or Pb is typically about 10% too narrow.", "With spin–orbit coupling a gap in r²SCAN is usually too narrow, so it needn't be nearer the real one than the gap without."], "caution": "The crystal's structure or ground state is in some doubt; see the notes after the results.", "structure": {"cell": {"a": 6.194, "c": 14.801}, "sites": [["Na", "3a", 0, 0, 0], ["Na", "3a", 0, 0, 0.4799], ["Tl", "3a", 0, 0, 0.2486], ["Sb", "3a", 0, 0, 0.6993], ["F", "9b", -0.0344, 0.3495, 0.7261], ["F", "9b", 0.0564, 0.7925, 0.6039]], "relaxed_in": "r²SCAN", "starting_structure": "a calculated one from the Alexandria database"}, "values": {"electron_mass_mₑ": 0.75, "electron_masses_by_direction_mₑ": {"in the ab plane": 0.77, "along c": 0.72}, "electron_density_of_states_mass_mₑ": 1.7, "effective_density_of_conduction_states_at_300_K_per_cm3": 5.5e+19, "conduction_bottom_at": "zone-boundary point k = (0, 0.5, 1)", "distance_to_the_next_conduction_band_eV": 0.66, "hole_mass_mₑ": 9.8, "hole_masses_by_direction_mₑ": {"in the ab plane": 7.7, "along c": 22}, "hole_density_of_states_mass_mₑ": 12, "effective_density_of_valence_states_at_300_K_per_cm3": 1e+21, "valence_top_at": "near k = (0, 0, 0.57)", "distance_to_the_next_valence_band_eV": 0.54}, "ground_state": {"method": "r²SCAN", "program": "dft", "energy_above_hull_meV_per_atom": 39, "magnetic_order": "none"}, "notes_on_the_results": {"notes": ["The remaining notes are on the crystal's structure and ground state.", "The crystal's relaxation moved far from the starting structure."]}, "run_times": {"this_property": ["r²SCAN single point with band energies, 3 runs (10 atoms, 4×4×4 k-mesh): from 6 s (bands at 1 k-point) to 10 s (bands at 60 k-points) on 4 vCPUs (Intel Xeon), summing to 25 s.", "r²SCAN single point with band energies, 4 runs (10 atoms, 4×4×4 k-mesh): from 10 s (bands at 264 k-points) to 25 s (bands at 320 k-points) on 16 vCPUs (Intel Xeon), summing to 56 s.", "BoltzTraP2, band interpolation and Boltzmann transport (10 atoms, 2 bands, 581 irreducible k-points): 21 s on 4 vCPUs (AMD EPYC).", "Together these used 18 vCPU-minutes."]}}